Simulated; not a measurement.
{"title": "Sn dissolved in Mo₃Al", "series": ["Guests in Mo₃Al, on the Al site", "Guests in Mo₃Al, on the Mo site", "Sn in intermetallic compounds, on a host atom's site"], "method": "Plane-wave PAW DFT in our DFT code, in a neutral periodic cell of the ideal crystal, of fixed size, at 0 K, with no zero-point energy or spin–orbit coupling. The learned potentials PET-MAD-S 1.6 and PET-OMat-S 1.0 proposed starting structures, and give none of the values. r²SCAN relaxed them with quicker settings: a 2×2×2 k-mesh, a smearing of 0.2 eV, coarser grids, larger cores for a host's late metals, and plane waves that fade out around 390 eV. r²SCAN's energies are single points at those structures, on a 5×5×5 mesh (interpolated from a coarser one) with that cutoff at 450 eV and a search for lower electronic and magnetic states, and are extrapolated from a smearing of 0.1 eV to none. PBEsol, RPBE and optB86b-vdW gave single points on the coarse mesh, with spin only where r²SCAN has moments and with those structures stretched to each one's own lattice, and take r²SCAN's correction for the mesh.", "definitions": "A solution energy is that of putting one guest atom in the crystal, and is positive where that costs energy. The guest comes from white (β) Sn. A removed host atom goes to a reservoir at either of two limits. Each is where the host meets that pure element (body-centred cubic Mo; face-centred cubic Al) or, if that comes first, where the other element's vacancies cost nothing. Each method has its own limits, which are named as in r²SCAN. These are outer bounds, which ignore antisites, the host's other compounds and any that the guest would form. A relaxation volume is by how much the defect would swell a free crystal, from the cell's pressure. The strain energy is roughly what that swelling would take off the solution energy, and hasn't been taken off. A route's highest saddle includes the making of any vacancy, and so is its activation energy in equilibrium, along its easiest direction. Routes and sites that aren't listed aren't compared, and may be lower.", "known_errors": "These solution energies haven't been checked against measurements. In compounds, activation energies were on average 51% off the measured ones, and 9 of 10 were too high. That misses our mark for the values. In tests, a final mesh 1.6 times as dense moved 9 solution energies by 0.03 eV on average (0.9% of their size, and 0.06 eV at most). Cells of twice the size moved 15 solution energies by 0.05 eV on average (1.4% of their size, and 0.19 eV at most). VASP in our DFT code's place moved 9 solution energies by 0.01 eV on average (0.3% of their size, and 0.03 eV at most).", "doubts": ["Some of these results are doubtful; see the notes after them."], "host": {"name": "Mo₃Al", "structure": "Cr₃Si type (A15)", "space_group": "Pm-3n (223)", "r²SCAN lattice constants, Å": [4.947, 4.947, 4.947], "r²SCAN bulk modulus, GPa": 235, "supercell": "128 sites, at least 13.99 Å from their images", "formation energy, eV per atom": {"r²SCAN": -0.26, "PBEsol": -0.24, "RPBE": -0.23, "optB86b-vdW": -0.23}, "r²SCAN mean Bader charges, e": {"Mo": -0.39, "Al": 1.18}, "r²SCAN chemical potentials, in eV from the pure elements'": {"Mo-rich": {"Mo": 0.0, "Al": -1.03}, "Al-rich": {"Mo": -0.34, "Al": 0.0}}}, "sites": {"on the Mo site": {"solution energy, eV": {"against pure Mo": {"r²SCAN": 2.18, "PBEsol": 2.18, "RPBE": 2.2, "optB86b-vdW": 2.25}, "Mo-rich": {"r²SCAN": 2.18, "PBEsol": 2.18, "RPBE": 2.2, "optB86b-vdW": 2.25}, "Al-rich": {"r²SCAN": 1.84, "PBEsol": 1.86, "RPBE": 1.89, "optB86b-vdW": 1.94}}, "agreement": "r²SCAN, PBEsol, RPBE and optB86b-vdW put its value against pure Mo from 2.18 to 2.25 eV, a spread of 3% of r²SCAN's value.", "in r²SCAN": {"guest's nearest atoms' distances, Å": {"Mo": [2.6, 2.6, 3.05, 3.05, 3.05, 3.05, 3.05, 3.05, 3.05, 3.05], "Al": [2.81, 2.81, 2.82, 2.82]}, "guest's Bader charge, e": -0.49, "guest's Bader volume, Å³": 19.4, "guest's moment, μB": 0.0, "relaxation volume, Å³": 6.9, "those distances in the perfect crystal, Å": {"Mo": [2.47, 2.47, 3.03, 3.03, 3.03, 3.03, 3.03, 3.03, 3.03, 3.03], "Al": [2.77, 2.77, 2.77, 2.77]}, "guest's distance from the site, Å": 0.0, "largest move of a host atom, Å": 0.13, "strain energy of the fixed cell, eV": 0.02, "atoms around the guest (x y z from it, Å)": "Mo 2.60 0.00 0.00; Mo -2.60 0.00 0.01; Al -1.27 0.00 -2.51; Al 1.27 2.51 0.00; Al 1.26 -2.52 0.00; Al -1.26 0.00 2.52; Mo 1.26 1.25 -2.48; Mo -1.26 2.48 -1.25; Mo 1.26 -1.25 -2.48; Mo -1.26 2.48 1.25; Mo -1.26 -2.48 -1.25; Mo 1.25 1.25 2.48; Mo -1.26 -2.48 1.25; Mo 1.26 -1.25 2.48"}}, "on the Al site": {"solution energy, eV": {"against pure Al": {"r²SCAN": 1.17, "PBEsol": 1.08, "RPBE": 1.23, "optB86b-vdW": 1.17}, "Mo-rich": {"r²SCAN": 0.14, "PBEsol": 0.12, "RPBE": 0.31, "optB86b-vdW": 0.26}, "Al-rich": {"r²SCAN": 1.17, "PBEsol": 1.08, "RPBE": 1.23, "optB86b-vdW": 1.17}}, "agreement": "r²SCAN, PBEsol, RPBE and optB86b-vdW put its value against pure Al from 1.08 to 1.23 eV, a spread of 13% of r²SCAN's value.", "in r²SCAN": {"guest's nearest atoms' distances, Å": {"Mo": [2.82, 2.82, 2.82, 2.82, 2.82, 2.82, 2.82, 2.82, 2.82, 2.82, 2.82, 2.82]}, "guest's Bader charge, e": -0.34, "guest's Bader volume, Å³": 17.4, "guest's moment, μB": 0.0, "relaxation volume, Å³": 5.9, "those distances in the perfect crystal, Å": {"Mo": [2.77, 2.77, 2.77, 2.77, 2.77, 2.77, 2.77, 2.77, 2.77, 2.77, 2.77, 2.77]}, "guest's distance from the site, Å": 0.0, "largest move of a host atom, Å": 0.05, "strain energy of the fixed cell, eV": 0.01, "atoms around the guest (x y z from it, Å)": "Mo 0.00 -2.52 1.25; Mo -1.25 0.00 2.52; Mo -2.52 -1.25 0.00; Mo 2.52 1.25 0.00; Mo 1.25 0.00 -2.52; Mo 2.52 -1.25 0.00; Mo -2.52 1.25 0.00; Mo 0.00 2.52 -1.25; Mo 0.00 -2.52 -1.25; Mo 1.25 0.00 2.52; Mo 0.00 2.52 1.25; Mo -1.25 0.00 -2.52"}}}, "compared": {"Mo-rich": {"lowest of these sites": {"r²SCAN": "Al site", "PBEsol": "Al site", "RPBE": "Al site", "optB86b-vdW": "Al site"}, "each route's highest saddle over the guest on its lowest site, eV": {"by Mo vacancies": {"r²SCAN": 7.87, "PBEsol": 7.86, "RPBE": 7.22, "optB86b-vdW": 7.52}}}, "Al-rich": {"lowest of these sites": {"r²SCAN": "Al site", "PBEsol": "Al site", "RPBE": "Al site", "optB86b-vdW": "Al site"}, "each route's highest saddle over the guest on its lowest site, eV": {"by Mo vacancies": {"r²SCAN": 6.16, "PBEsol": 6.27, "RPBE": 5.68, "optB86b-vdW": 6.0}}}}, "notes_on_the_results": {"doubts": ["The route by Mo vacancies has doubts, which its own record lists."]}, "run_times": ["r²SCAN relaxation of the perfect supercell, in our DFT code (128 atoms): 73 s on 16 vCPUs (AMD EPYC).", "r²SCAN single points at the full cutoff, on the fine mesh with a search for lower electronic states, and on the coarse mesh, in our DFT code, 3 runs (128 atoms): 38 to 46 s each on one H100.", "single points in PBEsol, RPBE, optB86b-vdW, in our DFT code, 3 runs (128 atoms): 12 to 15 s each on one H100.", "relaxations of a reference crystal or molecule in each functional, in our DFT code, 8 runs (1 to 8 atoms): 5 to 54 s each on 8 vCPUs (AMD EPYC).", "a search for single sites' forms with the learned potential PET-MAD-S 1.6, which only proposes structures, 2 runs (128 atoms): 81 to 95 s each on 4 vCPUs (AMD EPYC).", "r²SCAN relaxations of one site, in our DFT code, 2 runs (128 atoms): 142 to 146 s each on 8 vCPUs (AMD EPYC 9755)."]}